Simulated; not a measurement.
{"formula": "Y3AsS6", "space_group": "Cmc2_1", "property": "refractive index and optical absorption", "method": {"name": "r²SCAN by independent particles, moved to HSE06's gap, without excitons, local fields, phonons or spin–orbit coupling", "program": "dft", "known_error": "In our tests on 54 crystals with direct gaps over 1.2 eV, it missed the refractive index measured below the gap by 3% on average, while Abbe numbers were about a quarter too high, and absorption near the edge was often only half the measured."}, "notes": ["Local fields, which are strong in a molecule or a molecular ion, would lower the index most along its bonds, and can halve the birefringence.", "The onsets share the error of HSE06's gap. In our tests on 150 semiconductors to which it gave 1 to 4 eV, HSE06 missed the measured gap by 0.3 eV on average, and was up to about 1 eV too narrow in ionic ones.", "Coordinates of k are in the reciprocal axes of the conventional cell.", "The remaining notes are on the crystal's structure and ground state.", "The gap in r²SCAN is typically 20 to 30% too narrow, by our tests."], "values": {"refractive_index_at_long_wavelengths": 2.56, "electronic_permittivity": 6.58, "refractive_index_at_589_nm": 2.8, "refractive_index_at_589_nm_by_polarisation": {"along a": 2.72, "along b": 2.78, "along c": 2.91}, "birefringence_at_long_wavelengths": 0.076, "birefringence_at_589_nm": 0.19, "abbe_number": null, "onset_of_direct_absorption_at_1_per_μm_eV": 2.61, "onset_above_band_gap_eV": 0.14, "onset_of_direct_absorption_at_10_per_μm_eV": 2.75, "direct_absorption_at_589_nm_per_μm": 0, "efficiency_of_an_ideal_solar_cell_0.5_μm_thick_by_direct_absorption_percent": 10.0}, "structure": {"cell": {"a": 10.547, "b": 13.107, "c": 6.911}, "sites": [["Y", "4a", 0, 0.0994, 0], ["Y", "8b", 0.1865, 0.3973, 0.0733], ["As", "4a", 0, 0.3207, 0.638], ["S", "4a", 0, 0.276, 0.2107], ["S", "4a", 0, 0.4753, 0.8196], ["S", "8b", 0.1628, 0.2396, 0.7875], ["S", "8b", 0.1643, 0.0242, 0.2846]], "relaxed_in": "r²SCAN", "starting_structure": "a calculated one from the Alexandria database"}, "ground_state": {"method": "r²SCAN", "program": "dft", "energy_above_hull_meV_per_atom": 62, "magnetic_order": "none"}, "notes_on_the_results": {"notes": ["Every transition is moved up by 0.53 eV, which makes the least direct gap 2.53 eV, as in HSE06. The band gap in HSE06 is 2.47 eV, and without phonons nothing is absorbed between the two.", "The transition across r²SCAN's least direct gap, at a point near k = (0, 0, 0.3), is forbidden or nearly so: its Kane energy 2|p|²/m is under 0.01 eV. The first transition at that point whose mean Kane energy is 1 eV or more lies 1.76 eV higher.", "Some polarisation reaches 1 per μm at 2.60 eV, and at 2.75 eV all of them do, a spread of 0.15 eV. By axis, it is first reached at 2.75 eV along a, 2.60 eV along b and 2.61 eV along c.", "Up to 10 eV, the mean ε₂, smoothed by 0.1 eV, has a peak of 9.1 at 6.3 eV.", "The mean index rises by 0.3388 from 656 to 486 nm, for an Abbe number of 5.3, which doesn't count, since the crystal absorbs at or near those wavelengths.", "Sunlight (AM1.5G) offers 6.5 mA/cm² above the band gap of 2.47 eV, of which a film 500 nm thick on a mirror, with no reflection at its front, absorbs 5.0 by direct transitions. With only the radiative loss of a perfect absorber with that gap, a film's efficiency would be 10.0%."]}, "run_times": {"this_property": ["HSE06 single point with band energies (20 atoms, 36 k-points, bands at 9 k-points): 39 s on 32 vCPUs (AMD EPYC).", "r²SCAN single point with independent-particle optics (20 atoms, 36 k-points, 202 bands, k·p interpolation between the k-points): 2.0 min on 4 vCPUs (AMD EPYC).", "r²SCAN single point with independent-particle optics (20 atoms, 36 k-points, 1 k-point for the optics, 65 empty bands): 54 s on 4 vCPUs (AMD EPYC).", "Together these used 32 vCPU-minutes."]}}